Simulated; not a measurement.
{"formula": "Rb2HfSe3", "space_group": "Cmcm", "property": "effective masses", "method": {"name": "r²SCAN+rVV10 without spin–orbit coupling or phonons, as the bare bands' conductivity masses, averaged over each edge's carriers at 300 K", "program": "The DFT code and BoltzTraP2 26.3.1", "known_error": "In our tests against HSE06 with spin–orbit coupling, r²SCAN's mean masses were 8% off for the electrons of 12 semiconductors and 13% off for the holes of nine, which were mostly too light."}, "notes": ["A carrier's mass is the harmonic mean over directions.", "The distance to the next band is the least at one k-point, among the states within 0.1 eV of the edge.", "Coordinates of k are in the reciprocal axes of the conventional cell.", "The remaining notes are on the crystal's structure and ground state.", "The gap in r²SCAN+rVV10 is typically 20 to 30% too narrow, by our tests."], "structure": {"cell": {"a": 12.499, "b": 9.117, "c": 7.063}, "sites": [["Rb", "8g", 0.1553, 0.1664, 0.25], ["Hf", "4c", 0, 0.584, 0.25], ["Se", "4c", 0, 0.8533, 0.25], ["Se", "8e", 0.3566, 0, 0]], "relaxed_in": "r²SCAN+rVV10", "starting_structure": "a calculated one, made by putting other elements into a structure from the Materials Project or the Crystallography Open Database and relaxing it with the learned potential PET-OMat"}, "values": {"electron_mass_mₑ": 0.61, "electron_masses_by_direction_mₑ": {"along c": 0.23, "along a": 2.3, "along b": 8.0}, "electron_density_of_states_mass_mₑ": 1.3, "effective_density_of_conduction_states_at_300_K_per_cm3": 3.9e+19, "conduction_bottom_at": "zone-boundary point k = (1, 0, 0)", "distance_to_the_next_conduction_band_eV": 0.91, "hole_mass_mₑ": 0.6, "hole_masses_by_direction_mₑ": {"along c": 0.24, "along b": 1.4, "along a": 20}, "hole_density_of_states_mass_mₑ": 1.5, "effective_density_of_valence_states_at_300_K_per_cm3": 4.5e+19, "valence_top_at": "zone-boundary point k = (1, 0, 0)", "distance_to_the_next_valence_band_eV": 0.1}, "ground_state": {"method": "r²SCAN+rVV10", "program": "dft", "energy_above_hull_meV_per_atom": 0, "magnetic_order": "none"}, "run_times": {"this_property": ["r²SCAN+rVV10 single point with band energies, 6 runs (12 atoms, 24 k-points): from 8 s (bands at 95 k-points) to 31 s (bands at 320 k-points) on 16 vCPUs, summing to 1.9 min.", "BoltzTraP2, band interpolation and Boltzmann transport (12 atoms, 5 bands, 540 irreducible k-points): 22 s on 4 vCPUs (AMD EPYC).", "Together these used 31 vCPU-minutes."]}}